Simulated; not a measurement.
{"formula": "RbBa2P5O15", "space_group": "Pc", "property": "Bader charges", "method": {"name": "r²SCAN, with Bader's analysis of the density", "program": "our DFT code", "known_error": "In our tests on over 100 crystals, our DFT code's and VASP's mean charges of an element differed by 0.01 e in the median, and by about 0.3 e at most, in perchlorates, where our DFT code's match a calculation with all the electrons."}, "notes": ["Sites are numbered by element in the order of the structure's list, and are given only where an element's atoms differ by 0.05 e or more.", "A Bader charge is not an oxidation state: in a salt it's usually smaller, and in an alloy it also counts how the atoms share the space.", "Our own script averages the atoms' charges, and gives any maximum of the density on a bond between two like atoms of a non-metal or metalloid to those atoms.", "The remaining notes are on the crystal's structure and ground state.", "The gap in r²SCAN is typically 20 to 30% too narrow, by our tests."], "structure": {"cell": {"a": 8.716, "b": 7.334, "c": 13.935, "beta": 128.48}, "sites": [["Rb", "2a", 0, 0.1412, 0.0004], ["Ba", "2a", 0.1829, 0.3402, 0.3788], ["Ba", "2a", 0.5922, 0.3707, 0.2904], ["P", "2a", 0.0921, 0.3933, 0.6082], ["P", "2a", 0.3924, 0.158, 0.985], ["P", "2a", 0.4161, 0.152, 0.7836], ["P", "2a", 0.7601, 0.3456, 0.6195], ["P", "2a", 0.8058, 0.0494, 0.1866], ["O", "2a", 0.1987, 0.455, 0.1986], ["O", "2a", 0.2353, 0.2242, 0.646], ["O", "2a", 0.2953, 0.013, 0.4789], ["O", "2a", 0.3289, 0.2117, 0.8533], ["O", "2a", 0.361, 0.3239, 0.0338], ["O", "2a", 0.4242, 0.049, 0.2773], ["O", "2a", 0.5777, 0.3591, 0.4899], ["O", "2a", 0.5896, 0.2674, 0.8291], ["O", "2a", 0.621, 0.1231, 0.0555], ["O", "2a", 0.7587, 0.1634, 0.6816], ["O", "2a", 0.8112, 0.1244, 0.2882], ["O", "2a", 0.8167, 0.4961, 0.7075], ["O", "2a", 0.9364, 0.2987, 0.616], ["O", "2a", 0.979, 0.0825, 0.1922], ["O", "2a", 0.9947, 0.435, 0.4769]], "relaxed_in": "r²SCAN", "starting_structure": "a measured one from the Crystallography Open Database"}, "values": {"mean_charges_e": {"Rb": 0.91, "Ba": 1.73, "P": 3.86, "O": -1.58}, "charges_of_unlike_sites_e": {"O1": -1.57, "O2": -1.61, "O3": -1.56, "O4": -1.61, "O5": -1.57, "O6": -1.55, "O7": -1.56, "O8": -1.56, "O9": -1.62, "O10": -1.61, "O11": -1.56, "O12": -1.56, "O13": -1.63, "O14": -1.55, "O15": -1.56}, "mean_basin_volumes_Å3": {"Rb": 26.6, "Ba": 25.0, "P": 2.9, "O": 17.0}}, "ground_state": {"method": "r²SCAN", "program": "our DFT code", "energy_above_hull_meV_per_atom": 5, "magnetic_order": "none"}, "run_times": {"this_property": ["Our DFT code, r²SCAN single point with Bader charges (46 atoms, 75 k-points): 49 s on 16 vCPUs (AMD EPYC)."]}}